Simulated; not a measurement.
{"formula": "C8H8N4S", "space_group": "P-1", "property": "refractive index and optical absorption", "method": {"name": "r²SCAN+rVV10 by independent particles, moved to HSE06's gap, without excitons, local fields, phonons or spin–orbit coupling", "program": "dft", "known_error": "In our tests on three crystals of molecules or rare-gas atoms the refractive index was 6 to 9% too high, partly because their relaxed cells are denser than the measured ones."}, "notes": ["Local fields, which are strong in a molecule or a molecular ion, would lower the index most along its bonds, and can halve the birefringence.", "The onsets rest on HSE06's gap, which is too narrow in such crystals, and leave out excitons, which lower a real edge and so take back much of that error, or reverse it. In our two tests, that gap lay 0.3 and 0.4 eV above the measured edge of absorption.", "The remaining notes are on the crystal's structure and ground state.", "In a crystal of molecules, the gap in r²SCAN+rVV10 was typically 35 to 45% narrower than by G₀W₀ in our tests."], "values": {"refractive_index_at_long_wavelengths": 1.92, "electronic_permittivity": 3.68, "refractive_index_at_589_nm": 2.0, "refractive_index_at_589_nm_by_polarisation": {"at 9° from b": 1.62, "at 23° from a": 2.02, "at 23° from c": 2.29}, "birefringence_at_long_wavelengths": 0.565, "birefringence_at_589_nm": 0.674, "abbe_number": 14, "onset_of_direct_absorption_at_1_per_μm_eV": 3.47, "onset_above_band_gap_eV": 0.13, "onset_of_direct_absorption_at_10_per_μm_eV": 3.49, "direct_absorption_at_589_nm_per_μm": 0, "efficiency_of_an_ideal_solar_cell_0.5_μm_thick_by_direct_absorption_percent": 1.3}, "structure": {"cell": {"a": 6.169, "b": 6.784, "c": 9.871, "alpha": 83.7, "beta": 84.53, "gamma": 76.97}, "sites": [["C", "2i", 0.0316, 0.2082, 0.0996], ["C", "2i", 0.0553, 0.6351, 0.2742], ["C", "2i", 0.0707, 0.2503, 0.952], ["C", "2i", 0.1022, 0.6747, 0.1345], ["C", "2i", 0.1336, 0.8228, 0.689], ["C", "2i", 0.1638, 0.3301, 0.6701], ["C", "2i", 0.2917, 0.2135, 0.8947], ["C", "2i", 0.3369, 0.2531, 0.7554], ["H", "2i", 0.1778, 0.0491, 0.3907], ["H", "2i", 0.1915, 0.5777, 0.3398], ["H", "2i", 0.2016, 0.3609, 0.5614], ["H", "2i", 0.272, 0.6492, 0.0905], ["H", "2i", 0.4278, 0.1555, 0.9597], ["H", "2i", 0.4448, 0.5577, 0.8359], ["H", "2i", 0.4803, 0.7912, 0.8278], ["H", "2i", 0.5083, 0.2226, 0.7127], ["N", "2i", 0.0895, 0.1208, 0.3092], ["N", "2i", 0.1704, 0.7646, 0.8246], ["N", "2i", 0.1927, 0.1368, 0.1817], ["N", "2i", 0.3814, 0.6956, 0.8722], ["S", "2i", 0.3327, 0.8203, 0.5619]], "relaxed_in": "r²SCAN+rVV10", "starting_structure": "a measured one from the Crystallography Open Database"}, "ground_state": {"method": "r²SCAN+rVV10", "program": "dft", "energy_above_hull_meV_per_atom": 235, "magnetic_order": "none"}, "notes_on_the_results": {"notes": ["Every transition is moved up by 0.72 eV, which makes the least direct gap 3.47 eV, as in HSE06. The band gap in HSE06 is 3.34 eV, and without phonons nothing is absorbed between the two.", "The transition across r²SCAN+rVV10's least direct gap, at Γ, is weak: its Kane energy 2|p|²/m is 0.59 eV, as a mean over polarisations. The first transition at that point whose mean Kane energy is 1 eV or more lies 1.19 eV higher. But absorption is strong just above that gap, so the transition across the least direct gap doesn't describe the edge.", "Some polarisation reaches 1 per μm at 3.47 eV, and at 3.93 eV all of them do, a spread of 0.46 eV. The first polarisation lies nearly perpendicular to the ab plane and the last at 44° from a, 87° apart.", "Up to 10 eV, the mean ε₂, smoothed by 0.1 eV, has 6 peaks, of which the lowest in energy and the most prominent are 1.5 at 3.6 eV, 6.7 at 5.1 eV, 3.3 at 6.4 eV and 2.5 at 7.9 eV.", "The remaining notes are on the crystal's structure and ground state.", "Its volume ends 6% smaller than in the measured structure from which it began. The calculation leaves out thermal and zero-point expansion."]}, "run_times": {"this_property": ["HSE06 single point with band energies (42 atoms, 24 k-points, bands at 4 k-points): 25 s on 16 vCPUs (AMD EPYC).", "r²SCAN+rVV10 single point with independent-particle optics (42 atoms, 48 k-points, 12-point k-mesh for the optics, 165 bands, k·p interpolation between the k-points): 28 s on 16 vCPUs (AMD EPYC).", "r²SCAN+rVV10 single point with independent-particle optics (42 atoms, 48 k-points, 1 k-point for the optics, 59 empty bands): 25 s on 16 vCPUs (AMD EPYC).", "Together these used 21 vCPU-minutes."]}}